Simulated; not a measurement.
{"series": "A free film of antipolar orthorhombic (Pbca) ZrO2 with (100) faces, 6 layers of cations thick, at its crystal's own lattice, with n × (O replaced by NH) on each face of the cell", "what_changes": "the number n", "about": "These values are gathered from the members' own records, and the series may have further members that aren't given here. A pair of members is compared in the methods that have both. The methods disagree on it if two put it in opposite orders, each by more than any stated margin, and it's otherwise too close to tell if one is within that margin. Signs are counted likewise. A percentage is null where the mean size is within the margin. Agreement between methods doesn't show that they're right.", "quantities": [{"quantity": "the mean surface energy of its two faces, against free NH3 and H2O at 0 K, in J/m²", "methods_and_checks": ["Single points, in VASP unless another code is named, on r²SCAN+rVV10 structures that the learned potential PET-MAD searched, at 0 K with static nuclei. One-shot HSE06 is HSE06's energy and levels on r²SCAN+rVV10's orbitals, without self-consistency. It hasn't been checked against measurements. A search with twice the effort, from another seed, found a lower form, by over 0.02 J/m², in 3 of 34 films with an ending or moved ions that keep their phase. The largest gain was 0.09 J/m², or 8% of their mean surface energy. The records give the forms so found, but a film with no such start may have missed as much."], "members": [{"member": "n = 1", "note": "The bare film that its change counts from is only metastable, 0.33 J/m² over one that has left the phase, in r²SCAN+rVV10.", "r²SCAN+rVV10": 2.872, "r²SCAN": 2.623, "PBEsol": 2.525, "LDA": 2.828, "one-shot HSE06": 2.471, "HSE06": 2.472}, {"member": "n = 2", "note": "The bare film that its change counts from is only metastable, 0.33 J/m² over one that has left the phase, in r²SCAN+rVV10.", "r²SCAN+rVV10": 3.223, "r²SCAN": 3.019, "PBEsol": 2.684, "LDA": 2.878, "one-shot HSE06": 2.761, "HSE06": 2.758}], "agreement": {"margin": 0.02, "all methods": {"on_each_member's_sign": {"agree": 2, "disagree": 0}, "on_each_pair's_order": {"agree": 1, "disagree": 0}}, "r²SCAN against r²SCAN+rVV10": {"on_each_member's_sign": {"agree": 2, "disagree": 0}, "on_each_pair's_order": {"agree": 1, "disagree": 0}, "mean_difference": -0.226, "mean_absolute_difference_as_percent_of_the_mean_size": 7.4, "mean_absolute_difference_in_changes_between_members_as_percent_of_their_mean_size": 12.8}, "PBEsol against r²SCAN+rVV10": {"on_each_member's_sign": {"agree": 2, "disagree": 0}, "on_each_pair's_order": {"agree": 1, "disagree": 0}, "mean_difference": -0.443, "mean_absolute_difference_as_percent_of_the_mean_size": 14.5, "mean_absolute_difference_in_changes_between_members_as_percent_of_their_mean_size": 54.7}, "LDA against r²SCAN+rVV10": {"on_each_member's_sign": {"agree": 2, "disagree": 0}, "on_each_pair's_order": {"agree": 1, "disagree": 0}, "mean_difference": -0.194, "mean_absolute_difference_as_percent_of_the_mean_size": 6.4, "mean_absolute_difference_in_changes_between_members_as_percent_of_their_mean_size": 85.8}, "one-shot HSE06 against r²SCAN+rVV10": {"on_each_member's_sign": {"agree": 2, "disagree": 0}, "on_each_pair's_order": {"agree": 1, "disagree": 0}, "mean_difference": -0.431, "mean_absolute_difference_as_percent_of_the_mean_size": 14.2, "mean_absolute_difference_in_changes_between_members_as_percent_of_their_mean_size": 17.4}, "HSE06 against r²SCAN+rVV10": {"on_each_member's_sign": {"agree": 2, "disagree": 0}, "on_each_pair's_order": {"agree": 1, "disagree": 0}, "mean_difference": -0.432, "mean_absolute_difference_as_percent_of_the_mean_size": 14.2, "mean_absolute_difference_in_changes_between_members_as_percent_of_their_mean_size": 18.5}}}, {"quantity": "the film's energy over the compound's usual crystal, against free NH3 and H2O at 0 K, in meV per cation", "methods_and_checks": ["Single points, in VASP unless another code is named, on r²SCAN+rVV10 structures that the learned potential PET-MAD searched, at 0 K with static nuclei. One-shot HSE06 is HSE06's energy and levels on r²SCAN+rVV10's orbitals, without self-consistency. It hasn't been checked against measurements. A search with twice the effort, from another seed, found a lower form, by over 0.02 J/m², in 3 of 34 films with an ending or moved ions that keep their phase. The largest gain was 0.09 J/m², or 8% of their mean surface energy. The records give the forms so found, but a film with no such start may have missed as much."], "members": [{"member": "n = 1", "note": "The bare film that its change counts from is only metastable, 0.33 J/m² over one that has left the phase, in r²SCAN+rVV10.", "r²SCAN+rVV10": 820.7, "r²SCAN": 770.0, "PBEsol": 744.1, "LDA": 813.7, "one-shot HSE06": 742.5, "HSE06": 743.4}, {"member": "n = 2", "note": "The bare film that its change counts from is only metastable, 0.33 J/m² over one that has left the phase, in r²SCAN+rVV10.", "r²SCAN+rVV10": 918.3, "r²SCAN": 880.2, "PBEsol": 788.3, "LDA": 827.7, "one-shot HSE06": 823.0, "HSE06": 823.0}], "agreement": {"margin": 3.0, "all methods": {"on_each_member's_sign": {"agree": 2, "disagree": 0}, "on_each_pair's_order": {"agree": 1, "disagree": 0}}, "r²SCAN against r²SCAN+rVV10": {"on_each_member's_sign": {"agree": 2, "disagree": 0}, "on_each_pair's_order": {"agree": 1, "disagree": 0}, "mean_difference": -44.4, "mean_absolute_difference_as_percent_of_the_mean_size": 5.1, "mean_absolute_difference_in_changes_between_members_as_percent_of_their_mean_size": 12.9}, "PBEsol against r²SCAN+rVV10": {"on_each_member's_sign": {"agree": 2, "disagree": 0}, "on_each_pair's_order": {"agree": 1, "disagree": 0}, "mean_difference": -103.0, "mean_absolute_difference_as_percent_of_the_mean_size": 11.9, "mean_absolute_difference_in_changes_between_members_as_percent_of_their_mean_size": 54.7}, "LDA against r²SCAN+rVV10": {"on_each_member's_sign": {"agree": 2, "disagree": 0}, "on_each_pair's_order": {"agree": 1, "disagree": 0}, "mean_difference": -48.8, "mean_absolute_difference_as_percent_of_the_mean_size": 5.6, "mean_absolute_difference_in_changes_between_members_as_percent_of_their_mean_size": 85.7}, "one-shot HSE06 against r²SCAN+rVV10": {"on_each_member's_sign": {"agree": 2, "disagree": 0}, "on_each_pair's_order": {"agree": 1, "disagree": 0}, "mean_difference": -86.8, "mean_absolute_difference_as_percent_of_the_mean_size": 10.0, "mean_absolute_difference_in_changes_between_members_as_percent_of_their_mean_size": 17.5}, "HSE06 against r²SCAN+rVV10": {"on_each_member's_sign": {"agree": 2, "disagree": 0}, "on_each_pair's_order": {"agree": 1, "disagree": 0}, "mean_difference": -86.3, "mean_absolute_difference_as_percent_of_the_mean_size": 9.9, "mean_absolute_difference_in_changes_between_members_as_percent_of_their_mean_size": 18.4}}}, {"quantity": "the film's gap, in eV", "methods_and_checks": ["Single points, in VASP unless another code is named, on r²SCAN+rVV10 structures that the learned potential PET-MAD searched, at 0 K with static nuclei. One-shot HSE06 is HSE06's energy and levels on r²SCAN+rVV10's orbitals, without self-consistency. The crystals' ionisation energies in HSE06, one-shot or self-consistent, against 9 from photoemission on oxides and GaN: 7% off on average (our mark is 10%), and 3 are too large in size; the changes between them are 71% off (mark 50%), and 24 of 27 go the right way. This missed our marks. A search with twice the effort, from another seed, found a lower form, by over 0.02 J/m², in 3 of 34 films with an ending or moved ions that keep their phase. The largest gain was 0.09 J/m², or 8% of their mean surface energy. The records give the forms so found, but a film with no such start may have missed as much. With hydrogen on the faces, the levels depend on which of several nearly tied arrangements is lowest. In 33 of our first 94 watered films with several forms, those within 0.1 eV of each other differed by over 0.5 eV in the vacuum's step, and by up to 1.9 eV, or 30% of an ionisation energy. One-shot gaps are wider than self-consistent ones by 10% in TiO2, 32% in CeO2, and within 5% of them in our other compounds that had both."], "members": [{"member": "n = 1", "note": "The bare film that its change counts from is only metastable, 0.33 J/m² over one that has left the phase, in r²SCAN+rVV10.", "r²SCAN+rVV10": 2.9, "one-shot HSE06": 3.88, "HSE06": 3.78}, {"member": "n = 2", "note": "The bare film that its change counts from is only metastable, 0.33 J/m² over one that has left the phase, in r²SCAN+rVV10.", "r²SCAN+rVV10": 3.67, "one-shot HSE06": 4.67, "HSE06": 4.61}], "agreement": {"margin": 0.05, "all methods": {"on_each_member's_sign": {"agree": 2, "disagree": 0}, "on_each_pair's_order": {"agree": 1, "disagree": 0}}, "one-shot HSE06 against r²SCAN+rVV10": {"on_each_member's_sign": {"agree": 2, "disagree": 0}, "on_each_pair's_order": {"agree": 1, "disagree": 0}, "mean_difference": 0.99, "mean_absolute_difference_as_percent_of_the_mean_size": 30.1, "mean_absolute_difference_in_changes_between_members_as_percent_of_their_mean_size": 2.6}, "HSE06 against r²SCAN+rVV10": {"on_each_member's_sign": {"agree": 2, "disagree": 0}, "on_each_pair's_order": {"agree": 1, "disagree": 0}, "mean_difference": 0.91, "mean_absolute_difference_as_percent_of_the_mean_size": 27.7, "mean_absolute_difference_in_changes_between_members_as_percent_of_their_mean_size": 7.8}}}, {"quantity": "the crystal's ionisation energy through the film's faces, as their mean, in eV", "methods_and_checks": ["Single points, in VASP unless another code is named, on r²SCAN+rVV10 structures that the learned potential PET-MAD searched, at 0 K with static nuclei. One-shot HSE06 is HSE06's energy and levels on r²SCAN+rVV10's orbitals, without self-consistency. The crystals' ionisation energies in HSE06, one-shot or self-consistent, against 9 from photoemission on oxides and GaN: 7% off on average (our mark is 10%), and 3 are too large in size; the changes between them are 71% off (mark 50%), and 24 of 27 go the right way. This missed our marks. A search with twice the effort, from another seed, found a lower form, by over 0.02 J/m², in 3 of 34 films with an ending or moved ions that keep their phase. The largest gain was 0.09 J/m², or 8% of their mean surface energy. The records give the forms so found, but a film with no such start may have missed as much. With hydrogen on the faces, the levels depend on which of several nearly tied arrangements is lowest. In 33 of our first 94 watered films with several forms, those within 0.1 eV of each other differed by over 0.5 eV in the vacuum's step, and by up to 1.9 eV, or 30% of an ionisation energy. One-shot gaps are wider than self-consistent ones by 10% in TiO2, 32% in CeO2, and within 5% of them in our other compounds that had both."], "members": [{"member": "n = 1", "note": "The bare film that its change counts from is only metastable, 0.33 J/m² over one that has left the phase, in r²SCAN+rVV10.", "r²SCAN+rVV10": 6.93, "one-shot HSE06": 7.69, "HSE06": 7.68}, {"member": "n = 2", "note": "The bare film that its change counts from is only metastable, 0.33 J/m² over one that has left the phase, in r²SCAN+rVV10.", "r²SCAN+rVV10": 6.3, "one-shot HSE06": 7.05, "HSE06": 6.99}], "agreement": {"margin": 0.05, "all methods": {"on_each_member's_sign": {"agree": 2, "disagree": 0}, "on_each_pair's_order": {"agree": 1, "disagree": 0}}, "one-shot HSE06 against r²SCAN+rVV10": {"on_each_member's_sign": {"agree": 2, "disagree": 0}, "on_each_pair's_order": {"agree": 1, "disagree": 0}, "mean_difference": 0.755, "mean_absolute_difference_as_percent_of_the_mean_size": 11.4, "mean_absolute_difference_in_changes_between_members_as_percent_of_their_mean_size": 1.6}, "HSE06 against r²SCAN+rVV10": {"on_each_member's_sign": {"agree": 2, "disagree": 0}, "on_each_pair's_order": {"agree": 1, "disagree": 0}, "mean_difference": 0.72, "mean_absolute_difference_as_percent_of_the_mean_size": 10.9, "mean_absolute_difference_in_changes_between_members_as_percent_of_their_mean_size": 9.5}}}, {"quantity": "the energy of the change from the bare film, against free NH3 and H2O at 0 K, in eV for each (O replaced by NH)", "methods_and_checks": ["Single points, in VASP unless another code is named, on r²SCAN+rVV10 structures that the learned potential PET-MAD searched, at 0 K with static nuclei. One-shot HSE06 is HSE06's energy and levels on r²SCAN+rVV10's orbitals, without self-consistency. It hasn't been checked against measurements. A search with twice the effort, from another seed, found a lower form, by over 0.02 J/m², in 3 of 34 films with an ending or moved ions that keep their phase. The largest gain was 0.09 J/m², or 8% of their mean surface energy. The records give the forms so found, but a film with no such start may have missed as much."], "members": [{"member": "n = 1", "note": "The bare film that its change counts from is only metastable, 0.33 J/m² over one that has left the phase, in r²SCAN+rVV10.", "r²SCAN+rVV10": 1.26, "r²SCAN": 1.244, "PBEsol": 1.336, "LDA": 1.468, "one-shot HSE06": 1.196, "HSE06": 1.204}, {"member": "n = 2", "note": "The bare film that its change counts from is only metastable, 0.33 J/m² over one that has left the phase, in r²SCAN+rVV10.", "r²SCAN+rVV10": 0.923, "r²SCAN": 0.953, "PBEsol": 0.8, "LDA": 0.776, "one-shot HSE06": 0.84, "HSE06": 0.841}], "agreement": {"margin": 0.03, "all methods": {"on_each_member's_sign": {"agree": 2, "disagree": 0}, "on_each_pair's_order": {"agree": 1, "disagree": 0}}, "r²SCAN against r²SCAN+rVV10": {"on_each_member's_sign": {"agree": 2, "disagree": 0}, "on_each_pair's_order": {"agree": 1, "disagree": 0}, "mean_difference": 0.007, "mean_absolute_difference_as_percent_of_the_mean_size": 2.1, "mean_absolute_difference_in_changes_between_members_as_percent_of_their_mean_size": 13.6}, "PBEsol against r²SCAN+rVV10": {"on_each_member's_sign": {"agree": 2, "disagree": 0}, "on_each_pair's_order": {"agree": 1, "disagree": 0}, "mean_difference": -0.0235, "mean_absolute_difference_as_percent_of_the_mean_size": 9.1, "mean_absolute_difference_in_changes_between_members_as_percent_of_their_mean_size": 59.1}, "LDA against r²SCAN+rVV10": {"on_each_member's_sign": {"agree": 2, "disagree": 0}, "on_each_pair's_order": {"agree": 1, "disagree": 0}, "mean_difference": 0.0305, "mean_absolute_difference_as_percent_of_the_mean_size": 16.3, "mean_absolute_difference_in_changes_between_members_as_percent_of_their_mean_size": 105.3}, "one-shot HSE06 against r²SCAN+rVV10": {"on_each_member's_sign": {"agree": 2, "disagree": 0}, "on_each_pair's_order": {"agree": 1, "disagree": 0}, "mean_difference": -0.0735, "mean_absolute_difference_as_percent_of_the_mean_size": 6.7, "mean_absolute_difference_in_changes_between_members_as_percent_of_their_mean_size": 5.6}, "HSE06 against r²SCAN+rVV10": {"on_each_member's_sign": {"agree": 2, "disagree": 0}, "on_each_pair's_order": {"agree": 1, "disagree": 0}, "mean_difference": -0.069, "mean_absolute_difference_as_percent_of_the_mean_size": 6.3, "mean_absolute_difference_in_changes_between_members_as_percent_of_their_mean_size": 7.7}}}, {"quantity": "the mean surface stress, in N/m", "methods_and_checks": ["Single points, in VASP unless another code is named, on r²SCAN+rVV10 structures that the learned potential PET-MAD searched, at 0 K with static nuclei. One-shot HSE06 is HSE06's energy and levels on r²SCAN+rVV10's orbitals, without self-consistency. It hasn't been checked against measurements. A search with twice the effort, from another seed, found a lower form, by over 0.02 J/m², in 3 of 34 films with an ending or moved ions that keep their phase. The largest gain was 0.09 J/m², or 8% of their mean surface energy. The records give the forms so found, but a film with no such start may have missed as much."], "members": [{"member": "n = 1", "note": "The bare film that its change counts from is only metastable, 0.33 J/m² over one that has left the phase, in r²SCAN+rVV10.", "r²SCAN+rVV10": 3.17}, {"member": "n = 2", "note": "The bare film that its change counts from is only metastable, 0.33 J/m² over one that has left the phase, in r²SCAN+rVV10.", "r²SCAN+rVV10": -3.41}]}]}